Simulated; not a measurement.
{"formula": "LaPt2Al2", "space_group": "P4/nmm", "property": "optical response and colour of a metal", "method": {"name": "r²SCAN", "program": "dft", "known_error": "In our tests on 21 metals, its reflectance near 633 nm missed the measured one by 4 percentage points in the median, but by 19 to 28 in copper, TiN and AuAl₂, and in an earlier test by 38 in VN."}, "notes": ["The spectrum is that of independent particles, without local fields or spin–orbit coupling. The free electrons' damping isn't calculated, but taken as 0.1 eV. The transitions between bands are smeared by 0.1 eV, and their lifetimes, which would smooth peaks and dips, are left out.", "A reflectance is a flat surface's at normal incidence, and the colour is that of its mirror reflection in daylight. They and ε are means over polarisations. The film is free-standing and has that mean ε, and the sunlight is AM1.5G. The sphere is far smaller than the wavelength, and a value for a range is a mean over photon energy.", "r²SCAN misplaces the f levels of La, so the transitions from or to them are unreliable.", "The lowest plasmon is taken as the first energy at which ε₁ rises through zero with an ε₂ under 2, or under 5 if that zero is sharp. The strongest peak of energy loss can lie far higher. Over 8 eV ε₁ often grazes zero, so the plasmon can be many eV wide, and another zero could have counted. Its energy hasn't been tested against measurement."], "caution": "The crystal's structure or ground state is in some doubt; see the notes after the results.", "structure": {"origin_choice": 2, "cell": {"a": 4.361, "c": 10.256}, "sites": [["La", "2c", 0.25, 0.25, 0.2502], ["Pt", "2a", 0.75, 0.25, 0], ["Pt", "2c", 0.25, 0.25, 0.6314], ["Al", "2b", 0.75, 0.25, 0.5], ["Al", "2c", 0.25, 0.25, 0.8759]], "relaxed_in": "r²SCAN", "starting_structure": "a calculated one from the Alexandria database"}, "values": {"unscreened_plasma_energy_of_free_electrons_eV": 4.62, "least_unscreened_plasma_energy_over_polarisations_eV": 2.77, "polarisation_of_plasmon_and_onset": "across c", "lowest_plasmon_eV": 13.84, "interband_onset_eV": null, "reflectance_percent": {"450 nm": 49, "550 nm": 51, "633 nm": 61, "650 nm": 62}, "permittivity_at_633_nm": {"ε1": -7.6, "ε2": 12}, "interband_ε2": {"0.5 eV": 71, "0.75 eV": 49, "1 eV": 32, "1.25 eV": 20, "1.5 eV": 17, "2 eV": 11, "3 eV": 6.3, "5 eV": 8.1}, "plasmonic_quality_−ε1/ε2_at_633_nm": 0.62, "colour_CIELAB": {"L*": 78, "a*": 3, "b*": 5, "C*": 6}, "sunlight_absorbed_by_an_opaque_piece_percent": 37, "daylight_through_a_10_nm_film_percent": 37, "width_of_hyperbolic_range_eV": 0.0, "absorption_of_a_small_sphere_in_water_um2_per_um3": {"400 to 700 nm": 26, "700 to 1350 nm": 5.9}, "mean_interband_ε2_from_800_to_2500_nm": 34}, "ground_state": {"method": "r²SCAN", "program": "dft", "energy_above_hull_meV_per_atom": 13, "magnetic_order": "none"}, "notes_on_the_results": {"notes": ["The free electrons' plasma energy is 4.62 eV (5.3 across c and 2.8 along c). The plasmon is given for light polarised across c, where the crystal conducts best. That polarisation's ε₁ first rises through zero at 2.21 eV, but with an ε₂ of 12 that is too damped to count as a plasmon. The lowest zero that is sharp, or has little loss, is the plasmon at 13.84 eV.", "Up to 8 eV, the mean ε₂ of the transitions between bands has local peaks of 9.2 at 3.5 eV and 9.3 at 4.8 eV. For light polarised across c, the ε₂ of the transitions between bands is already over 1 at 0.3 eV, the lowest energy that is looked at, so no onset is given. A clear window, in which it stays under 1 just above the plasmon, is looked for only where the plasmon lies under 5 eV.", "At 633 nm, by axis, ε is −5.8 + 12i across c and −11 + 12i along c. Depending on the polarisation, it reflects 57% across c and 69% along c, a contrast of 11 points by the unrounded values.", "Between 0.5 and 5 eV, a small sphere of it in water absorbs with its most prominent peak at 3.00 eV, where its cross-section for each volume is 41 μm² per μm³ and ε is −2.2 + 7.0i for the polarisation that absorbs most. By 5 eV that cross-section has risen further, to 60. The sphere's plasmon needs ε₁ near −3.5 and a small ε₂.", "From 5.15 eV to 5.53 eV, ε₁ is negative for one polarisation and positive for another, and that is the widest of several such stretches. But to count as hyperbolic it has to be larger in size than ε₂ in both, and no such range is 0.05 eV wide. Within that stretch it comes nearest at 5.28 eV, where ε is −0.72 + 6.6i across c and 0.34 + 8.1i along c.", "The remaining notes are on the crystal's structure and ground state.", "The crystal lies 13 meV per atom above another structure of this formula, one from Alexandria in space group I4/mmm."]}, "run_times": {"this_property": ["r²SCAN single point with independent-particle optics (10 atoms, 294 k-points, 147-point k-mesh for the optics, 159 bands, k·p interpolation between the k-points): 74 s on 4 vCPUs (AMD EPYC)."]}}